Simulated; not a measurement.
{"formula": "MgPd2PtO6", "space_group": "Cmmm", "property": "point defect", "of": {"defect": "Mg vacancy"}, "method": {"name": "r²SCAN supercell at one k-point, searched from several starting structures in PBEsol, corrected for its size, and set against HSE06's band edges", "program": "VASP 6.6.1, with our DFT code for the band edges and the permittivity, and pydefect 0.10.1 for the correction", "known_error": "This sort of defect wasn't checked systematically, but donors' levels deeper than 0.1 eV were 0.4 eV from measured ones on average, and anion vacancies' 0.6 eV; formation energies were 0.5 eV off for Schottky and Frenkel pairs, nearly all in halides, and a like calculation of neutral oxygen vacancies was 0.8 eV off; those tests had no host whose gap r²SCAN closes."}, "notes": ["Charges from +2 to −2 were calculated, in a supercell of 80 atoms whose images lie 9.5 Å apart. There, at one mean-value k-point, away from Γ, VASP relaxed 35 defect structures with PBEsol, and then, with r²SCAN, the best at each charge that the defect held. A relaxation stops, often at its first step in the second functional, once it is predicted to gain under 4 meV more in the first or 8 meV in the second, and that gain is counted. One that runs out of steps may have up to 50 meV left. The size correction (after Kumagai and Oba) uses a static permittivity of 18 to 28 by axis, from our DFT code's perturbation theory with r²SCAN. That functional gives this crystal a direct gap of only 0.07 eV, so the permittivity is a rough one, from a coarse k-mesh that avoids the points of high symmetry."], "caution": "Some of these results are doubtful; see the notes after them.", "values": {"host_band_gap_eV": 0.49, "stable_charges": [0, -1, -2], "transition_levels": [{"charges": "0/-1", "above_valence_band_eV": 0.01, "below_conduction_band_eV": 0.48, "kind": "shallow acceptor"}, {"charges": "-1/-2", "above_valence_band_eV": 0.04, "below_conduction_band_eV": 0.44, "kind": "shallow acceptor"}], "formation_energy_with_fermi_level_at_valence_band_top_eV": {"0": 2.5, "-1": 2.52, "-2": 2.56}, "formation_energy_with_fermi_level_in_mid_gap_eV": 2.07, "growth_for_these_energies": {"chemical_potentials_from_elements_at_0_K_eV": {"Mg": -5.49}, "in_equilibrium_with": ["the phases into which the crystal would decompose, in its place", "solid MgPd₃O₆ (structure by analogy)", "solid PdO from the Materials Project", "solid Mg₆PdO₈ (structure by analogy)"]}}, "structure": {"cell": {"a": 7.094, "b": 9.887, "c": 3.153}, "sites": [["Mg", "2a", 0, 0, 0], ["Pd", "4f", 0.25, 0.25, 0.5], ["Pt", "2b", 0.5, 0, 0], ["O", "4j", 0, 0.149, 0.5], ["O", "8p", 0.2101, 0.3737, 0]], "relaxed_in": "r²SCAN", "starting_structure": "a calculated one from the Open Quantum Materials Database"}, "ground_state": {"method": "r²SCAN", "program": "our DFT code", "energy_above_hull_meV_per_atom": 39, "magnetic_order": "none"}, "notes_on_the_results": {"notes": ["Aligned by the mean electrostatic potential, HSE06's valence-band top lies 0.32 eV below r²SCAN's, and its conduction-band bottom 0.16 eV above r²SCAN's, whose gap is 0.01 eV with the supercell's settings. Since its bands meet or nearly do, r²SCAN's edges needn't be the same states as HSE06's, so whatever rests on them is rough. Spin–orbit coupling is left out, and may narrow that gap by up to a few tenths of an eV. Unless it is said below, a deep level stays put while those edges move, so its depth changes by that edge's shift.", "The level (0/−1) is shallow: no deeper state of its hole was found by a search that began in PBEsol, and a hydrogen-like model with a calculated band mass of 0.37 free-electron masses binds it by roughly 0.011 eV. The level (−1/−2) is shallow: no deeper state of its hole was found by a search that began in PBEsol, and a hydrogen-like model with a calculated band mass of 0.37 free-electron masses binds it by roughly 0.045 eV.", "At a charge of −2, its 8 nearest O (at first 2.16 to 2.41 Å away) move about 0.1 Å outwards.", "By these energies the crystal can't form from O₂ at 1000 K and 1 bar (−1.10 eV for O), so, of the growths that its competing phases allow, the one that needs the least of that gas is taken, whether or not it is the best. These energies put the crystal 39 meV per atom above its competing phases of other formulas, so it is taken as level with them, which narrows the chemical potentials' range or fixes them.", "At a charge of 0 or above, the vacancy's holes can bond the anions around it in many ways. So further starting structures brought those anions together, or moved one towards the empty site. The most promising new structures, if any, were also relaxed in r²SCAN, and count where it finds them clearly lower. A still lower one isn't ruled out. This method can miss carriers that trap themselves on low-spin Co in its oxides, so it may miss one on Pd and Pt here, and a shallow level may in truth be deep.", "These numbers aren't settled, and are only for information. With the Fermi level at the valence-band top, the formation energy came out at 3.54 eV at a charge of +1.", "With the Fermi level at the valence-band top, the formation energy is 4.83 eV at a charge of +2. By these runs that charge is never stable, and in a larger cell the defect may not keep it.", "With so narrow a gap in r²SCAN the bands are far from parabolic, so the band mass is rough, and so is a shallow level's depth.", "The remaining notes are on the crystal's structure and ground state.", "In r²SCAN, a gap as narrow as this crystal's is often half the real one, or less.", "Spin–orbit coupling takes the ground state's density of states at the Fermi level from 0.00 to 0.06 per eV per atom."]}, "run_times": {"this_property": ["Our DFT code, r²SCAN single point, 2 runs (10 atoms): 8 s (105 k-points) and 12 s (360 k-points) on 4 vCPUs (AMD EPYC).", "Our DFT code, HSE06 single point with band energies, 2 runs (10 atoms, 150 k-points, bands at 4 k-points): 76 to 77 s each on 16 vCPUs (AMD EPYC).", "Our DFT code, HSE06 single point (10 atoms, 150 k-points): 38 s on 16 vCPUs (AMD EPYC).", "Our DFT code, r²SCAN single point with band energies (10 atoms, 189 k-points, bands at 4 k-points): 9 s on 4 vCPUs (AMD EPYC).", "Our DFT code, r²SCAN DFPT permittivity and Born charges with their ground state (10 atoms, 105 k-points): 1.7 min on 16 vCPUs (AMD EPYC).", "Our DFT code, r²SCAN DFPT Γ-point phonons with their ground state (10 atoms, 105 k-points): 9.4 min on 16 vCPUs (AMD EPYC).", "pydefect, finite-size charge corrections, 35 runs: 2 to 4 s each on 4 vCPUs, summing to 77 s.", "Its runs, timed or not, include those on the perfect crystal, and any on an element, but not those behind its hull of competing phases."]}}